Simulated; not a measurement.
{"film": "amorphous In–Zn oxide (In:Zn = 1:3)", "defect": "an oxygen vacancy", "method": "Plane-wave PAW DFT in VASP 6.6.1, with the potentials In_d, Ga_d_GW, Zn, O and H, at 450 eV, in a periodic amorphous cell of about 72 metal atoms, made self-consistent at the one k-point (¼, ¼, ¼). Each run begins with a rough one in PBEsol, which in a charged cell gives a BRMIX warning, as it starts from neutral atoms. Every run is a single point at a structure that r²SCAN relaxed in our DFT code, in a cell that a learned potential had quenched. A defect's structure is a minimum from a search about one site. It needn't be the lowest there, nor its charge the stable one. The cell has one defect for about 100 O, and a uniform background cancels any charge. Its O are matched to the perfect film's by the least movement, which also names any vacant site, and a distance from the defect is from the nearest of that site and its H. r²SCAN and LAK are meta-GGAs, and HSE06 is a screened hybrid. A shift is a core electron's binding energy, as XPS sees it, less its element's mean in the perfect cell. An initial-state shift has no hole, and is that of the depth of r²SCAN's 1s level, for the metals too. A shift with the hole comes from the cost in total energy of taking an electron from one atom's O 1s, In 3d, Ga 2p or Zn 2p shell and out of the cell, while the valence electrons relax, without spin, and the atoms and the other core electrons are held. That cost less the 1s level's depth is set against its mean over eight O, or two atoms of that metal, drawn at random from the perfect cell, and the difference is added to the initial-state shift. A defect's cell is aligned with the perfect one on the levels of the half of the atoms that lie furthest from the defect. The atoms described are any hydroxyl's O, the nearest metal to any H on metal and, where electrons are trapped, the nearby metal or pair of metals whose spheres gain most s electrons in r²SCAN. Beside an H, those must also match the metals that hold the electrons in our DFT code. If that leaves no O or no metal, the most changed one is added, which is that within 4 Å whose 1s level the defect moves most, up or down. In, Ga and Zn count as bonded to O within 2.65, 2.35 and 2.5 Å, and to H within 2.45, 2.2 and 2.25, and H to O within 1.3.", "film's_making": "The film is modelled by 7 cubic, periodic and stoichiometric cells of 153 atoms, with no surface and no hydrogen of their own. A learned potential cooled each from a melt, at 30 K/ps from 1,900 to 700 K, at no pressure. Most compositions were cooled more slowly, but those like this one then tend to crystallise. 3 more of this film's cells were dropped for beginning to crystallise. r²SCAN relaxed the cells to zero pressure, though a cube keeps a shear stress of about 1 GPa, and aged them: it put a vacancy (neutral, and +2) or a proton at each O, or a hydride beside each metal atom, relaxed, undid that and relaxed again, and kept any form that was over 0.04 eV lower with no O–O or metal–metal bond. A wider search can still find lower ones. A sputtered or ALD film isn't made so, and its structure may differ.", "known_errors": "An initial-state shift can have the wrong sign beside a defect: in our first 450 or so defects, r²SCAN's hole added 0.4 to 1.0 eV at a hydroxyl, and took 0.3 to 1.0 eV from a metal with trapped electrons, 0.2 ± 0.1 from a hydride's metal and 0.1 ± 0.2 from an O beside a vacancy. Beside a charged defect that was alone, with no free carriers, the shifts would be roughly 0.2 eV higher for each positive charge and lower for each negative one, which can be 100% of them, and that isn't added. The few drawn atoms leave the zero of the shifts with a hole unsure by about 0.04 eV, or 8% of a shift of 0.5 eV. In five defects' cells, a cutoff of 600 eV or four k-points moved r²SCAN's shifts by at most 0.01 eV, or 2% of their mean size. Between gases, such shifts were within about 5% of those of PySCF with all electrons, though each metal had only two or three gases. No larger cell was tried, and no second code has repeated a film.", "lab_check": "Against hydroxyls' measured O 1s shifts in eight crystalline hydroxides and oxyhydroxides, r²SCAN's were 14% (0.16 eV) off on average, mostly too small, which passes our bar of 25%. LAK's and HSE06's were 12% off. In amorphous InGaZnO₄, ZnGa₂O₄ and ZnAl₂O₄, seven separations of O 1s from a metal's line, less the same in that metal's own oxide, were 92% (0.23 eV) off in r²SCAN, which misses that bar, though the sources themselves scatter by 0.1 to 0.3 eV. The shifts of metal–metal bonds in GaSe and InSe had the right sign and were 33% too small, but are too few for a test. No shift at a vacancy or a hydride was checked.", "series": "XPS shifts: oxygen vacancies in amorphous In–Zn oxide (In:Zn = 1:3)", "cell": {"name": "cell 3, site 102", "atoms_with_no_defect": "In18 Zn54 O81", "side_Å": 12.39, "film's_density_g/cm³": 6.03}, "charge": "0", "metals_about_the_vacant_site_in_the_perfect_film": "In2Zn2", "atoms_within_4_Å_of_the_defect_or_described_below,_by_their_numbers_in_this_cell,_xyz_in_Å": "the vacant site: 0.00 0.00 0.00; Zn 54: 0.19 1.44 0.74; Zn 32: -1.02 -1.03 1.14; In 17: -1.15 0.33 -1.52; O 118: 2.20 1.60 0.31; In 2: 2.79 -0.39 -0.01; O 104: -0.57 -1.61 -2.33; Zn 60: 0.33 -2.78 -0.85; O 96: 2.00 -2.28 0.05; O 134: -1.23 -2.88 0.19; O 129: -2.37 1.98 -0.54; O 126: 0.67 1.51 2.74; O 78: 2.39 -0.10 -2.13; O 85: -2.95 -0.76 1.07; O 93: -0.48 -1.61 2.89; O 87: -0.24 1.43 -3.15; Zn 42: 1.26 -1.41 -2.95; O 102: -0.16 3.42 0.89; O 148: 2.69 -0.58 2.28; Zn 40: 2.62 1.40 2.23; Zn 67: 0.90 -0.33 3.64; O 75: -3.15 -0.25 -2.13; In 8: -3.51 1.30 1.24; In 3: -3.30 -2.21 -0.43", "atoms": [{"line": "O 1s of atom 118", "is": "the most changed O within 4 Å", "neighbours_(and_how_many_O_each_metal_has)": "Zn at 1.98 Å (4 O), Zn at 1.99 Å (4 O), Zn at 2.06 Å (3 O), In at 2.10 Å (5 O)", "from_the_defect_Å": 2.74, "in_the_perfect_film": "Zn at 1.96 Å (4 O), Zn at 1.97 Å (4 O), Zn at 2.04 Å (4 O), In at 2.10 Å (6 O)", "moved_from_there_Å": 0.16, "initial-state_shift_in_r²SCAN_eV": 0.31, "of_which_the_change_from_the_perfect_film_eV": 0.21, "shift_with_the_hole_eV": {"r²SCAN": 0.21, "LAK": 0.2, "HSE06": 0.24}}, {"line": "In 3d of atom 17", "is": "a metal with a share of the trapped electrons", "neighbours": "O at 2.17, 2.18, 2.18 and 2.28 Å; nearest metal Zn at 2.86 Å", "from_the_defect_Å": 1.93, "in_the_perfect_film": "O at 2.12, 2.13, 2.13, 2.14 and 2.25 Å; nearest metal In at 3.19 Å", "moved_from_there_Å": 0.2, "s_electrons_gained_in_r²SCAN": 0.07, "initial-state_shift_in_r²SCAN_eV": 0.57, "of_which_the_change_from_the_perfect_film_eV": 0.35, "shift_with_the_hole_eV": {"r²SCAN": 0.05, "LAK": 0.04, "HSE06": 0.03}}], "other_atoms_within_4_Å": {"columns": "the atom (and its neighbours), its distance from the defect in Å, its initial-state shift in r²SCAN, and the change in that from the perfect film, in eV", "rows": ["Zn 54 (3 O, was 4 O) 1.63 1.06 0.81", "Zn 32 (3 O, was 4 O) 1.85 0.62 0.93", "In 2 (5 O, was 6 O) 2.82 0.08 0.09", "O 104 (In2Zn2) 2.89 0.01 0.03", "Zn 60 (4 O) 2.92 0.25 0.06", "O 96 (InZn3) 3.03 -0.09 0.09", "O 134 (InZn3) 3.13 -0.11 0.09", "O 129 (In4) 3.14 -0.08 -0.16", "O 126 (InZn3) 3.20 0.24 0.13", "O 78 (In2Zn2) 3.21 0.24 -0.03", "O 85 (In2Zn) 3.23 -0.41 0.05", "O 93 (Zn4) 3.34 0.00 0.03", "O 87 (In2Zn2) 3.47 0.39 -0.10", "Zn 42 (4 O) 3.50 0.30 -0.02", "O 102 (In2Zn2) 3.54 0.24 -0.12", "O 148 (InZn4) 3.57 -0.12 -0.07", "Zn 40 (4 O) 3.72 0.35 0.04", "Zn 67 (5 O) 3.77 0.04 0.01", "O 75 (In4) 3.81 -0.06 -0.09", "In 8 (6 O) 3.95 -0.31 -0.03", "In 3 (6 O) 4.00 -0.17 0.04"]}, "initial-state_shifts_in_r²SCAN_of_the_cell's_80_O": {"mean_change_from_the_perfect_film_of_the_13_within_4_Å_eV": 0.0, "greatest_eV": {"here": 0.61, "at_the_same_sites_in_the_perfect_film": 0.59}, "number_over_+0.8_eV": {"here": 0, "at_the_same_sites_in_the_perfect_film": 0}}, "mean_seconds_for_one_hole_on_16_vCPUs,_with_the_last_two_starting_from_r²SCAN's_orbitals": {"the start in PBEsol": 190, "r²SCAN": 316, "LAK": 532, "HSE06": 2241}, "run_times": ["r²SCAN ground state, with core levels and field gradients, in VASP, 2 runs (152 to 153 atoms): 362 to 597 s each on 16 vCPUs (AMD EPYC).", "single points with a core hole in r²SCAN, then LAK, then HSE06, in VASP, 2 runs (152 atoms): 2,964 to 3,599 s each on 16 vCPUs (AMD EPYC).", "LAK ground state, with core levels and field gradients, in VASP (152 atoms): 698 s on 16 vCPUs (AMD EPYC).", "HSE06 ground state, with core levels and field gradients, in VASP (152 atoms): 2,403 s on 16 vCPUs (AMD EPYC)."]}